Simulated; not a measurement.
{"formula": "CaHfRh4Si4", "space_group": "P4/mmm", "property": "orbital make-up of the electronic states", "method": {"name": "r²SCAN, with Löwdin's projections of the states", "program": "our DFT code", "known_error": "In our tests on 61 crystals, our DFT code and VASP agreed within 0.05 eV on a centre and 1 point on a share nine times in ten, but another choice of orbitals often changes a share by 10 to 60% of itself, and typically moves a centre by 0.1 eV, or by 0.3 for an early metal's d and 0.7 for a metal's p."}, "notes": ["Our DFT code projects the states on free atoms' orbitals, made orthogonal by Löwdin's method, and our own script averages over energy, so counts and shares are approximate.", "A shell's centre is the mean energy of the middle 80% of its filled states, over all its element's atoms, and its marks are the means around their 10% and 90% points. Its count includes its share of the bonds, so a formally empty shell has one too.", "Energies are from the Fermi level, and states are counted down to −12 eV, or −17 for Hf 5d and Si 3p. A shell may have gaps between its marks, so its centre is a mean and needn't be a level. Weight in a distant band can pull a mark far out, and the centre too.", "Densities of states are of both spins, and are converged to about 5%, except beside narrow peaks and in dips. Those at the Fermi level are averaged over about 0.1 eV, so beside a steep edge they take in its tail.", "The rest of the states lies in shells that aren't named, such as most elements' outer s, or in no orbital, as between the atoms. Most metals' empty p shells aren't projected on, so their neighbours' counts and shares take in part of that weight.", "The empty d shell of Ca is projected on for the shares, and not for the counts.", "The d shell of Ca is wide enough to take in part of the neighbours' states, so its weight at the Fermi level can be too high.", "These states are calculated without spin–orbit coupling, which would split Hf 5d."], "structure": {"cell": {"a": 3.986, "c": 9.913}, "sites": [["Ca", "1a", 0, 0, 0], ["Hf", "1d", 0.5, 0.5, 0.5], ["Rh", "4i", 0, 0.5, 0.2569], ["Si", "2g", 0, 0, 0.3837], ["Si", "2h", 0.5, 0.5, 0.1268]], "relaxed_in": "r²SCAN", "starting_structure": "a calculated one, made by putting other elements into a structure from the Materials Project or the Crystallography Open Database and relaxing it with the learned potential PET-OMat"}, "values": {"filled_shells": {"Hf 5d": {"electrons_per_atom": 2.9, "centre_eV": -2.66, "lower_mark_eV": -7.2, "upper_mark_eV": -0.3}, "Rh 4d": {"electrons_per_atom": 8.4, "centre_eV": -3.49, "lower_mark_eV": -5.9, "upper_mark_eV": -1.6}, "Si 3p": {"electrons_per_atom": 2.9, "centre_eV": -4.13, "lower_mark_eV": -7.0, "upper_mark_eV": -1.2}}, "states_at_the_fermi_level_per_eV_per_atom": 0.21, "mean_states_per_eV_per_atom_in_ranges_from_the_fermi_level": {"−1.5 to 0 eV": 0.43, "−0.3 to 0 eV": 0.28, "0 to 0.3 eV": 0.24, "0 to 1.5 eV": 0.46}, "shares_at_the_fermi_level_percent": {"Rh 4d": 36, "Hf 5d": 27, "Si 3p": 20, "Ca 3d": 5, "the rest": 12}, "states_at_the_fermi_level_per_eV_per_atom_of_its_element": {"Ca 3d": 0.1, "Hf 5d": 0.56, "Rh 4d": 0.18, "Si 3p": 0.1}}, "ground_state": {"method": "r²SCAN", "program": "our DFT code", "energy_above_hull_meV_per_atom": 25, "magnetic_order": "none"}, "notes_on_the_results": {"notes": ["Within 1.5 eV of the Fermi level the density of states, per eV and atom and averaged over about 0.1 eV, is highest (0.68) at +0.75 eV. Within 1.5 eV of the Fermi level it is lowest (0.21) at the Fermi level."]}, "run_times": {"this_property": ["Our DFT code, r²SCAN single point with density of states, 2 runs (10 atoms, 324 k-points, 2,023-point k-mesh for the density of states): 14 to 16 s each on 16 vCPUs (AMD EPYC).", "Of these, the runs added for the analysis of the shells (methods run: r²SCAN) used 4.3 vCPU-minutes.", "Of these, the runs added for the analysis of the Fermi level (methods run: r²SCAN) used 3.7 vCPU-minutes.", "A calculation may also rest on runs that weren't added for it."]}}